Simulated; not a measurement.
{"formula": "MgGaBi", "space_group": "F-43m", "property": "orbital make-up of the electronic states", "method": {"name": "r²SCAN+rVV10, with Löwdin's projections of the states", "program": "our DFT code", "known_error": "In our tests on 61 crystals, our DFT code and VASP agreed within 0.05 eV on a centre and 1 point on a share nine times in ten, but another choice of orbitals often changes a share by 10 to 60% of itself, and typically moves a centre by 0.1 eV, or by 0.3 for an early metal's d and 0.7 for a metal's p."}, "notes": ["Our DFT code projects the states on free atoms' orbitals, made orthogonal by Löwdin's method, and our own script averages over energy, so counts and shares are approximate.", "A shell's centre is the mean energy of the middle 80% of its filled states, over all its element's atoms, and its marks are the means around their 10% and 90% points. Its count includes its share of the bonds, so a formally empty shell has one too.", "Energies are from the valence-band top, and states are counted down to −17 eV. A shell may have gaps between its marks, so its centre is a mean and needn't be a level. Weight in a distant band can pull a mark far out, and the centre too.", "The shares of the highest filled and the lowest empty state are means over any states that are degenerate with them. Those within 0.3 eV can differ, since a flatter band nearby can outweigh that state.", "The rest of the states lies in shells that aren't named, such as most elements' outer s, or in no orbital, as between the atoms. Most metals' empty p shells aren't projected on, so their neighbours' counts and shares take in part of that weight.", "These states are calculated without spin–orbit coupling, which would split Bi 6p, and could mix or swap the make-up of the band edges.", "The remaining notes are on the crystal's structure and ground state.", "Without spin–orbit coupling, the gap in r²SCAN+rVV10 of a compound of Pb, Bi or Po can be far wider than the real one, as it is in PbTe and Bi₂Te₃.", "With spin–orbit coupling a gap in r²SCAN+rVV10 is usually too narrow, so it needn't be nearer the real one than the gap without."], "structure": {"cell": {"a": 6.81}, "sites": [["Mg", "4a", 0, 0, 0], ["Ga", "4c", 0.25, 0.25, 0.25], ["Bi", "4d", 0.75, 0.75, 0.75]], "relaxed_in": "r²SCAN+rVV10", "starting_structure": "a calculated one from the Alexandria database"}, "values": {"filled_shells": {"Ga 4s": {"electrons_per_atom": 1.8, "centre_eV": -5.23, "lower_mark_eV": -7.0, "upper_mark_eV": -0.9}, "Ga 4p": {"electrons_per_atom": 1.9, "centre_eV": null, "lower_mark_eV": null, "upper_mark_eV": -0.9}, "Bi 6s": {"electrons_per_atom": 1.8, "centre_eV": -10.8, "lower_mark_eV": -11.5, "upper_mark_eV": -6.6}, "Bi 6p": {"electrons_per_atom": 3.8, "centre_eV": -2.36, "lower_mark_eV": -5.8, "upper_mark_eV": -0.6}}, "shares_within_0.3_eV_of_the_valence_band_top_percent": {"Bi 6p": 60, "Ga 4s": 21, "Ga 4p": 10, "Bi 6s": 2, "the rest": 7}, "shares_within_0.3_eV_of_the_conduction_band_bottom_percent": {"Ga 4p": 60, "Bi 6p": 16, "Bi 6s": 10, "Ga 4s": 4, "the rest": 10}, "shares_of_the_highest_filled_state_percent": {"Bi 6p": 60, "Ga 4s": 31, "Ga 4p": 1, "the rest": 8}, "shares_of_the_lowest_empty_state_percent": {"Ga 4p": 68, "Bi 6p": 11, "Bi 6s": 10, "Ga 4s": 4, "the rest": 7}}, "ground_state": {"method": "r²SCAN+rVV10", "program": "our DFT code", "energy_above_hull_meV_per_atom": 155, "magnetic_order": "none"}, "notes_on_the_results": {"notes": ["Part of Ga 4p lies far down, among the s bands, which pull its lower mark down to −8.9 eV, and can pull its centre too, which comes out at −2.87 eV, so neither is given as a value."]}, "run_times": {"this_property": ["Our DFT code, r²SCAN+rVV10 single point with density of states (3 atoms, 8×8×8 k-mesh, 14×14×14 k-mesh for the density of states): 16 s on 4 vCPUs (Intel Xeon)."]}}